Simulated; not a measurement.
{"material": "amorphous Nb₀.₆Ba₀.₄O₁.₃₈N₀.₃₅ on InGaSb₂", "family": "amorphous insulators on silicon, germanium and other cubic channels", "design": {"channel": "InGaSb2", "host": "Nb", "guest": "Ba", "share": 0.4, "nitrogen": 0.2}, "what": "one cell of amorphous Nb₀.₆Ba₀.₄O₁.₃₈N₀.₃₅", "formula": "Ba14Nb21N11O50", "method": "Quenched from the melt with the learned potential PET-MAD, which also gave the vibrations, and relaxed with its cell in r²SCAN (our DFT code). The gap with vibrations is from one snapshot, so its difference from the gap at rest is noisy. A gap is at Γ. It passes over one filled level for every 20 anions, and up to as many empty ones that are spread over fewer than ten atoms. The optical permittivity is from r²SCAN in VASP.", "check_against_measurements": {"summary": "This method failed its check, against internal photoemission from one group on 12 channels and photoemission from seven groups on silicon. Between channels, a change in the insulator's conduction edge over the channel's valence edge was 0.68 eV off (root mean square), where 0.5 was allowed and predicting no change gives 0.70. A change of insulator was 0.69 eV off for electrons, against 0.64, and 0.87 for holes, against 0.92. Without silica, both were about twice as far off as predicting no change. Against internal photoemission, the conduction edges of insulators other than silica lay 0.5 eV too low on silicon, on average, and 0.5 eV too high on germanium. Barriers for holes were 0.7 eV too high on average, and Al₂O₃'s and HfO₂'s on silicon 0.9 to 2.3 eV too high. Nine of the alloy channels weren't compared, SiGe among them. The channel's gap, which the barrier for electrons subtracts, is unchecked, as are the density, the permittivity and the bonds.", "properties": {}}, "caveats": ["By our own rule, a cell is partly crystallised if its cations' strongest Bragg peak is over half a perfect crystal's. Glassy ones have 0.15 to 0.4 of it, and some lie between.", "The hybrid's gaps of these glasses can miss those of real films by about 2 eV either way. Silica's is 9.9 eV against a measured 8.9 (Afanas'ev and Stesmans, 2000)."], "quench_ps": 13.8, "partly_crystallised": false, "gap_ev": {"r2scan": 2.995, "hse06": 3.804, "dielectric_dependent_pbe0": 4.493, "dielectric_dependent_pbe0_with_vibrations": 4.307}, "cations": {"Ba": {"anions_around": 6.643, "median_bond_angstrom": 2.765}, "Nb": {"anions_around": 5.19, "median_bond_angstrom": 1.96}}, "largest_force_left_ev_angstrom": 0.112, "structure_from_learned_potential": {"lattice_angstrom": [[12.155, 0.0, 0.0], [0.0, 12.155, 0.0], [0.0, 0.0, 12.155]], "sites_fractional": [["Ba", 0.9775, 0.6645, 0.3326], ["O", 0.8262, 0.2949, 0.934], ["Ba", 0.7126, 0.677, 0.8502], ["O", 0.2014, 0.1083, 0.1748], ["O", 0.434, 0.1715, 0.139], ["O", 0.2406, 0.0306, 0.7218], ["Ba", 0.4345, 0.1815, 0.7887], ["Ba", 0.3702, 0.7364, 0.067], ["Nb", 0.6381, 0.929, 0.6939], ["Nb", 0.1822, 0.4656, 0.4268], ["Nb", 0.4254, 0.4964, 0.8742], ["Nb", 0.131, 0.9405, 0.6423], ["Nb", 0.3445, 0.2317, 0.4219], ["O", 0.0952, 0.8991, 0.7925], ["O", 0.9389, 0.138, 0.082], ["O", 0.1811, 0.2469, 0.8272], ["Nb", 0.4291, 0.7662, 0.7339], ["O", 0.2301, 0.8769, 0.5302], ["Ba", 0.7962, 0.0847, 0.8804], ["O", 0.6973, 0.856, 0.2508], ["O", 0.1267, 0.4164, 0.5541], ["N", 0.8835, 0.8717, 0.4106], ["O", 0.4671, 0.6489, 0.8437], ["O", 0.8066, 0.0513, 0.4918], ["Nb", 0.8951, 0.0153, 0.1545], ["N", 0.5446, 0.6368, 0.4501], ["Nb", 0.903, 0.9142, 0.5542], ["O", 0.8042, 0.0604, 0.2734], ["O", 0.9522, 0.5721, 0.5313], ["Nb", 0.7322, 0.1533, 0.5862], ["O", 0.2207, 0.308, 0.3625], ["N", 0.0266, 0.0282, 0.5776], ["O", 0.3489, 0.2509, 0.5722], ["N", 0.038, 0.8045, 0.5902], ["O", 0.347, 0.4829, 0.4272], ["Ba", 0.1946, 0.9212, 0.3075], ["O", 0.8312, 0.2085, 0.6892], ["O", 0.139, 0.727, 0.1722], ["N", 0.2583, 0.521, 0.8594], ["O", 0.4791, 0.5089, 0.0175], ["Nb", 0.7306, 0.9442, 0.3753], ["O", 0.4848, 0.4156, 0.7628], ["O", 0.913, 0.749, 0.0443], ["O", 0.6482, 0.9187, 0.8402], ["Ba", 0.8509, 0.4116, 0.7447], ["O", 0.1307, 0.6341, 0.6843], ["O", 0.4234, 0.5938, 0.2371], ["Ba", 0.4491, 0.9327, 0.4741], ["O", 0.6069, 0.0342, 0.3804], ["O", 0.3156, 0.0635, 0.943], ["Nb", 0.9544, 0.6735, 0.6368], ["N", 0.8016, 0.9399, 0.0627], ["O", 0.6907, 0.47, 0.8813], ["N", 0.3256, 0.8289, 0.849], ["O", 0.0775, 0.469, 0.3172], ["O", 0.94, 0.615, 0.7821], ["O", 0.6636, 0.3618, 0.1196], ["Ba", 0.6268, 0.1925, 0.2529], ["O", 0.6108, 0.2221, 0.913], ["O", 0.3622, 0.7799, 0.3563], ["O", 0.4684, 0.2911, 0.3574], ["N", 0.6109, 0.084, 0.6608], ["Nb", 0.3279, 0.0708, 0.1023], ["N", 0.3534, 0.6995, 0.617], ["Nb", 0.6581, 0.6925, 0.5565], ["Nb", 0.6879, 0.3413, 0.9667], ["Nb", 0.0618, 0.7942, 0.0649], ["N", 0.5918, 0.7489, 0.6828], ["Ba", 0.0602, 0.2721, 0.2054], ["Nb", 0.4002, 0.6354, 0.3834], ["O", 0.8045, 0.6674, 0.2172], ["Ba", 0.1253, 0.2266, 0.6333], ["O", 0.0109, 0.9064, 0.1767], ["Ba", 0.3754, 0.3799, 0.1569], ["Ba", 0.5329, 0.4207, 0.5527], ["O", 0.6635, 0.8581, 0.5006], ["O", 0.708, 0.5595, 0.6123], ["Nb", 0.2321, 0.9438, 0.8665], ["N", 0.1974, 0.6364, 0.4378], ["O", 0.6532, 0.7226, 0.0523], ["O", 0.8233, 0.7515, 0.6068], ["O", 0.1615, 0.9025, 0.0065], ["O", 0.1098, 0.6877, 0.9462], ["O", 0.798, 0.9499, 0.6783], ["Nb", 0.2068, 0.7182, 0.5644], ["O", 0.0578, 0.4439, 0.8647], ["O", 0.1766, 0.3549, 0.0636], ["O", 0.4645, 0.9133, 0.6868], ["Nb", 0.1137, 0.5849, 0.8348], ["Nb", 0.2031, 0.3651, 0.9148], ["Ba", 0.6294, 0.5545, 0.1931], ["O", 0.3589, 0.3463, 0.9327], ["O", 0.3596, 0.9328, 0.1547], ["O", 0.6812, 0.2714, 0.5084], ["O", 0.3208, 0.0852, 0.3958], ["Nb", 0.7687, 0.7861, 0.1243]]}, "structure_after_r2scan": {"lattice_angstrom": [[11.282, -0.063, 0.247], [-0.063, 11.311, 0.034], [0.247, 0.034, 13.163]], "sites_fractional": [["Ba", 0.9665, 0.6696, 0.3577], ["O", 0.847, 0.3055, 0.9058], ["Ba", 0.7926, 0.6995, 0.9197], ["O", 0.1291, 0.0667, 0.1808], ["O", 0.3439, 0.1864, 0.108], ["O", 0.2462, 0.0174, 0.7445], ["Ba", 0.4206, 0.1649, 0.8163], ["Ba", 0.4139, 0.7393, 0.0567], ["Nb", 0.6341, 0.9258, 0.7288], ["Nb", 0.194, 0.4561, 0.4153], ["Nb", 0.4583, 0.4787, 0.9003], ["Nb", 0.1273, 0.9494, 0.6534], ["Nb", 0.3827, 0.2496, 0.3593], ["O", 0.0441, 0.9369, 0.7998], ["O", 0.9647, 0.1197, 0.0461], ["O", 0.188, 0.252, 0.8181], ["Nb", 0.4252, 0.7486, 0.7531], ["O", 0.2599, 0.8802, 0.5666], ["Ba", 0.8591, 0.0705, 0.8825], ["O", 0.6982, 0.9052, 0.2371], ["O", 0.1845, 0.3923, 0.5408], ["N", 0.9258, 0.9086, 0.3992], ["O", 0.493, 0.649, 0.8483], ["O", 0.8117, 0.0806, 0.4894], ["Nb", 0.9633, 0.9989, 0.1385], ["N", 0.539, 0.6498, 0.4393], ["Nb", 0.9106, 0.926, 0.5357], ["O", 0.8715, 0.0694, 0.2449], ["O", 0.9559, 0.5254, 0.5522], ["Nb", 0.7326, 0.1516, 0.6093], ["O", 0.225, 0.3014, 0.3354], ["N", 0.0436, 0.0498, 0.5767], ["O", 0.4247, 0.2387, 0.4918], ["N", 0.038, 0.8103, 0.6013], ["O", 0.3633, 0.4725, 0.3852], ["Ba", 0.1789, 0.9525, 0.3485], ["O", 0.8398, 0.2009, 0.703], ["O", 0.1845, 0.6574, 0.105], ["N", 0.2795, 0.5391, 0.8832], ["O", 0.4743, 0.5132, 0.0399], ["Nb", 0.7562, 0.9886, 0.3578], ["O", 0.5041, 0.3972, 0.7793], ["O", 0.9153, 0.6607, 0.1127], ["O", 0.7098, 0.8985, 0.8491], ["Ba", 0.7415, 0.4203, 0.7335], ["O", 0.1117, 0.6258, 0.6852], ["O", 0.4184, 0.6355, 0.2344], ["Ba", 0.4704, 0.9923, 0.4908], ["O", 0.6381, 0.0959, 0.3586], ["O", 0.2897, 0.0378, 0.94], ["Nb", 0.9387, 0.6546, 0.6286], ["N", 0.8706, 0.8828, 0.0714], ["O", 0.6514, 0.4635, 0.9208], ["N", 0.2565, 0.7802, 0.8186], ["O", 0.0703, 0.472, 0.3255], ["O", 0.8642, 0.6196, 0.7499], ["O", 0.7641, 0.3627, 0.1227], ["Ba", 0.5534, 0.1012, 0.172], ["O", 0.6318, 0.195, 0.9855], ["O", 0.3686, 0.8266, 0.3738], ["O", 0.4913, 0.3078, 0.2599], ["N", 0.5945, 0.0821, 0.6835], ["Nb", 0.2627, 0.0527, 0.0872], ["N", 0.355, 0.6577, 0.642], ["Nb", 0.6477, 0.7162, 0.5327], ["Nb", 0.7199, 0.3329, 0.9895], ["Nb", 0.0571, 0.7463, 0.082], ["N", 0.5603, 0.798, 0.6433], ["Ba", 0.9745, 0.2999, 0.1859], ["Nb", 0.3935, 0.6675, 0.371], ["O", 0.7704, 0.67, 0.276], ["Ba", 0.0532, 0.2927, 0.6706], ["O", 0.0495, 0.8415, 0.2031], ["Ba", 0.304, 0.4232, 0.15], ["Ba", 0.4768, 0.4423, 0.5712], ["O", 0.6791, 0.8747, 0.4471], ["O", 0.6739, 0.5759, 0.5978], ["Nb", 0.1901, 0.925, 0.8674], ["N", 0.2168, 0.6402, 0.4478], ["O", 0.6525, 0.714, 0.0891], ["O", 0.8337, 0.7438, 0.5406], ["O", 0.1281, 0.9013, 0.0125], ["O", 0.0464, 0.6964, 0.9272], ["O", 0.7828, 0.9452, 0.648], ["Nb", 0.2199, 0.7107, 0.5795], ["O", 0.0693, 0.4644, 0.835], ["O", 0.126, 0.3536, 0.038], ["O", 0.4719, 0.9011, 0.8026], ["Nb", 0.1467, 0.6191, 0.8326], ["Nb", 0.1892, 0.374, 0.9086], ["Ba", 0.6153, 0.5073, 0.2245], ["O", 0.3579, 0.3441, 0.9426], ["O", 0.3635, 0.9453, 0.1372], ["O", 0.6753, 0.294, 0.5749], ["O", 0.371, 0.0914, 0.331], ["Nb", 0.7689, 0.7743, 0.1659]]}, "run_times": ["r²SCAN and HSE06 on the channel's crystal in our DFT code (8 atoms): 296 s on 16 vCPUs (Intel Xeon).", "melt, quench and vibrations of the glass with PET-MAD, 6 runs (96 atoms): 869 to 2,609 s each on 4 vCPUs (AMD EPYC, Intel Xeon).", "r²SCAN relaxation of the glass in our DFT code, 6 runs (96 atoms): 337 to 825 s each on 16 vCPUs (AMD EPYC, Intel Xeon).", "levels of the glass in our DFT code, once with HSE06 and twice with dielectric-dependent PBE0, 6 runs (96 atoms): 291 to 549 s each on 16 vCPUs (AMD EPYC).", "melt and quench of the insulator on the channel with PET-MAD, 10 runs (257 atoms): 1,080 to 1,314 s each on 16 vCPUs (AMD EPYC).", "r²SCAN relaxation of the stack in our DFT code, 10 runs (257 atoms): 516 to 877 s each on 16 vCPUs (AMD EPYC, Intel Xeon)."]}